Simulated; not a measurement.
{"material": "amorphous ZrSiO₄", "defect": "C in place of O", "method": "These results are calculated by density functional theory, in the hybrid HSE06 unless a key names another functional. The film is modelled by 6 periodic cells, with no surface, which were chosen from 8 for a low energy, a wide gap and few dangling bonds. First the learned potential PET-MAD-S 1.6 quenched them from the melt at about 70 K/ps, with springs to keep hot anions from pairing. r²SCAN then aged each by keeping whichever of over 100 local disturbances lowered it, and r²SCAN+rVV10 relaxed it to zero stress. Plain r²SCAN then relaxed its atoms once more. Each site is a random O atom of a cell. The film only relaxes about the defect, and isn't melted or annealed with it, so an impurity that was there during growth may be bonded otherwise. Our plane-wave PAW DFT code relaxed each charge at fixed volume and spin, first in r²SCAN (500 eV) from distorted starts and from the neighbouring charges' structures, and then in HSE06 (450 eV) from the best of those, at Γ. Spin–orbit coupling and zero-point motion are left out. Charged cells have Kumagai and Oba's correction, and vertical levels that of Gake et al., both in our own code, with the film's dielectric constants from perturbation theory in r²SCAN, at Γ in one to three of its cells.", "known_error": "In our tests, mostly on vacancies, H and main-group guests in oxides and nitrides, a site's thermodynamic level in HSE06 moved by 0.05 eV in VASP at the same structures (root mean square), by 0.2 in a cell four times as large, and by 0.2 with 60% more starts, which moved a mean of six sites by 0.1. Most hardly moved, and a few by 1 eV or more. Those starts moved HSE06's vertical levels by 0.4 eV, and formation energies in both HSE06 and r²SCAN by 0.2, apart from two sites in Si₃N₄. Where we compared them, HSE06's gaps of such cells lay from about 1.5 eV under measured ones (SiO₂ and AlN) to about 1 over (Nb₂O₅), so whether a level near an edge is in a real film's gap isn't settled.", "check_against_measurements": "In HSE06, eleven vertical levels in amorphous oxides were 0.9 eV from measured absorption, photoemission and detrapping energies (root mean square), which misses our bar of 0.6, though an absorption also has the attraction that these leave out. The error in a change was 1.2 eV, against 2.1 for predicting none. HSE06's thermodynamic levels in two silicate glasses failed against redox potentials in melts: under 80% of pairs were in order, and changes were worse than predicting none. A melt compensates each charge and these cells don't, and the errors follow the defect's charge, by about 1 eV for each unit.", "definitions": "A level is the Fermi level at which two relaxed charges are equal in energy, whatever barrier lies between them. A vertical level keeps the atoms of its first charge, and has no attraction between electron and hole. Each method's edges are its own highest filled and lowest empty levels of the same cell with nothing added. They can be tail states, and they and the film's own traps can lie on the miscoordinated atoms that a fast quench leaves. U is the level at which a charge gains an electron less that at which it loses one. It is given only at sites where every carrier is on or beside the defect, so its mean needn't be the difference of the mean levels. A carrier counts as spread if under about half of it lies in a sphere of 15 atoms' volume. So small a cell can't hold a shallow, hydrogen-like state. A state with no unpaired electron is spin-restricted. Each method has its own state of each charge, which is the lowest that it found, except that one with a spread carrier has to be 0.7 eV lower to count, and one with a carrier trapped elsewhere 0.5 eV. Charges that weren't tried can be lower, as the film itself can trap further carriers. A bond is any contact within 0.45 Å of the covalent radii's sum that no third atom bridges at over 80°. Formation energies have the Fermi level at the method's own valence edge, and exchange atoms with graphite and O₂ molecules. They leave out what the glass itself gained, where undoing the defect shows a gain.", "charges_tried": ["+2", "+1", "0", "−1", "−2"], "sites": 6, "levels": [{"charges": "+2/+1", "above_valence_edge_in_hse06_ev": {"mean": 3.07, "standard_deviation": 0.3, "sites": 6}, "below_conduction_edge_in_hse06_ev": {"mean": 2.5, "standard_deviation": 0.34, "sites": 6}, "above_valence_edge_by_site_in_hse06_ev": [3.19, 3.54, 2.82, 2.9, 3.21, 2.74], "above_valence_edge_in_r2scan_ev": {"mean": 2.14, "standard_deviation": 0.27, "sites": 6}}, {"charges": "+1/0", "above_valence_edge_in_hse06_ev": {"mean": 3.32, "standard_deviation": 0.51, "sites": 6}, "below_conduction_edge_in_hse06_ev": {"mean": 2.25, "standard_deviation": 0.47, "sites": 6}, "above_valence_edge_by_site_in_hse06_ev": [3.71, 2.36, 3.7, 3.28, 3.6, 3.28], "above_valence_edge_in_r2scan_ev": {"mean": 2.49, "standard_deviation": 0.5, "sites": 6}}, {"charges": "0/−1", "above_valence_edge_in_hse06_ev": {"mean": 3.8, "standard_deviation": 0.3, "sites": 6}, "below_conduction_edge_in_hse06_ev": {"mean": 1.77, "standard_deviation": 0.25, "sites": 6}, "above_valence_edge_by_site_in_hse06_ev": [4.17, 3.71, 3.44, 3.52, 4.11, 3.84], "above_valence_edge_in_r2scan_ev": {"mean": 2.92, "standard_deviation": 0.28, "sites": 6}, "notes_on_hse06": ["At 1 of the 6 sites neither charge is the lowest anywhere in the gap."]}, {"charges": "−1/−2", "above_valence_edge_in_hse06_ev": {"mean": 3.86, "standard_deviation": 0.62, "sites": 6}, "below_conduction_edge_in_hse06_ev": {"mean": 1.71, "standard_deviation": 0.57, "sites": 6}, "above_valence_edge_by_site_in_hse06_ev": [3.95, 3.19, 3.45, 3.67, 3.89, 4.99], "above_valence_edge_in_r2scan_ev": {"mean": 3.06, "standard_deviation": 0.6, "sites": 6}}, {"charges": "+2/0", "above_valence_edge_in_hse06_ev": {"mean": 3.19, "standard_deviation": 0.21, "sites": 6}, "below_conduction_edge_in_hse06_ev": {"mean": 2.37, "standard_deviation": 0.19, "sites": 6}, "above_valence_edge_by_site_in_hse06_ev": [3.45, 2.95, 3.26, 3.09, 3.4, 3.01], "above_valence_edge_in_r2scan_ev": {"mean": 2.32, "standard_deviation": 0.25, "sites": 6}}, {"charges": "+1/−1", "above_valence_edge_in_hse06_ev": {"mean": 3.56, "standard_deviation": 0.33, "sites": 6}, "below_conduction_edge_in_hse06_ev": {"mean": 2.01, "standard_deviation": 0.27, "sites": 6}, "above_valence_edge_by_site_in_hse06_ev": [3.94, 3.03, 3.57, 3.4, 3.86, 3.56], "above_valence_edge_in_r2scan_ev": {"mean": 2.71, "standard_deviation": 0.34, "sites": 6}, "notes_on_hse06": ["At 1 of the 6 sites neither charge is the lowest anywhere in the gap."]}, {"charges": "0/−2", "above_valence_edge_in_hse06_ev": {"mean": 3.83, "standard_deviation": 0.39, "sites": 6}, "below_conduction_edge_in_hse06_ev": {"mean": 1.74, "standard_deviation": 0.33, "sites": 6}, "above_valence_edge_by_site_in_hse06_ev": [4.06, 3.45, 3.45, 3.6, 4.0, 4.42], "above_valence_edge_in_r2scan_ev": {"mean": 2.99, "standard_deviation": 0.4, "sites": 6}}, {"charges": "+1/−2", "above_valence_edge_in_hse06_ev": {"mean": 3.66, "standard_deviation": 0.36, "sites": 6}, "below_conduction_edge_in_hse06_ev": {"mean": 1.91, "standard_deviation": 0.29, "sites": 6}, "above_valence_edge_by_site_in_hse06_ev": [3.94, 3.09, 3.53, 3.49, 3.87, 4.04], "above_valence_edge_in_r2scan_ev": {"mean": 2.82, "standard_deviation": 0.35, "sites": 6}}], "vertical_levels": [{"from_charge": "+2", "to_charge": "+1", "above_valence_edge_in_hse06_ev": {"mean": 4.26, "standard_deviation": 0.22, "sites": 5}, "below_conduction_edge_in_hse06_ev": {"mean": 1.33, "standard_deviation": 0.22, "sites": 5}, "above_valence_edge_by_site_in_hse06_ev": [4.45, null, 3.98, 4.16, 4.49, 4.19], "notes_on_hse06": ["At 1 of the 6 sites there is no value, as a carrier lay away from the defect, the orbital nearest the gap wasn't the defect's, the changed state wasn't found on it, or a calculation failed. The mean leaves such sites out."]}, {"from_charge": "+1", "to_charge": "+2", "above_valence_edge_in_hse06_ev": {"mean": 1.22, "standard_deviation": 0.53, "sites": 6}, "below_conduction_edge_in_hse06_ev": {"mean": 4.35, "standard_deviation": 0.46, "sites": 6}, "above_valence_edge_by_site_in_hse06_ev": [1.78, 0.3, 1.53, 0.96, 1.46, 1.31]}, {"from_charge": "+1", "to_charge": "0", "above_valence_edge_in_hse06_ev": {"mean": 4.76, "standard_deviation": 0.41, "sites": 6}, "below_conduction_edge_in_hse06_ev": {"mean": 0.81, "standard_deviation": 0.41, "sites": 6}, "above_valence_edge_by_site_in_hse06_ev": [4.8, 3.99, 4.77, 5.0, 4.77, 5.22]}, {"from_charge": "0", "to_charge": "+1", "above_valence_edge_in_hse06_ev": {"mean": 1.58, "standard_deviation": 1.01, "sites": 6}, "below_conduction_edge_in_hse06_ev": {"mean": 3.99, "standard_deviation": 1.02, "sites": 6}, "above_valence_edge_by_site_in_hse06_ev": [2.51, 0.64, 2.02, 1.93, 2.35, 0.02]}, {"from_charge": "0", "to_charge": "−1", "above_valence_edge_in_hse06_ev": {"mean": 5.17, "sites": 1}, "below_conduction_edge_in_hse06_ev": {"mean": 0.51, "sites": 1}, "above_valence_edge_by_site_in_hse06_ev": [null, null, null, null, null, 5.17], "notes_on_hse06": ["At 5 of the 6 sites there is no value, as a carrier lay away from the defect, the orbital nearest the gap wasn't the defect's, the changed state wasn't found on it, or a calculation failed. The mean leaves such sites out."]}, {"from_charge": "−1", "to_charge": "0", "above_valence_edge_in_hse06_ev": {"mean": 1.78, "standard_deviation": 0.41, "sites": 6}, "below_conduction_edge_in_hse06_ev": {"mean": 3.78, "standard_deviation": 0.35, "sites": 6}, "above_valence_edge_by_site_in_hse06_ev": [1.75, 1.3, 1.71, 1.57, 1.85, 2.53]}, {"from_charge": "−1", "to_charge": "−2", "above_valence_edge_in_hse06_ev": {"mean": 5.09, "standard_deviation": 0.56, "sites": 6}, "below_conduction_edge_in_hse06_ev": {"mean": 0.48, "standard_deviation": 0.51, "sites": 6}, "above_valence_edge_by_site_in_hse06_ev": [5.11, 4.96, 4.59, 4.8, 4.92, 6.17], "notes_on_hse06": ["At 1 of the 6 sites it lies within the conduction band."]}, {"from_charge": "−2", "to_charge": "−1", "above_valence_edge_in_hse06_ev": {"mean": 2.67, "standard_deviation": 0.75, "sites": 6}, "below_conduction_edge_in_hse06_ev": {"mean": 2.9, "standard_deviation": 0.7, "sites": 6}, "above_valence_edge_by_site_in_hse06_ev": [2.85, 1.56, 2.38, 2.53, 2.83, 3.87]}], "u_by_charge_in_hse06_ev": {"+1": {"mean": 0.25, "standard_deviation": 0.73, "sites": 6}, "0": {"mean": 0.48, "standard_deviation": 0.52, "sites": 6}, "−1": {"mean": 0.06, "standard_deviation": 0.58, "sites": 6}}, "states_in_hse06": [{"charge": "+2", "sites_by_where_its_carriers_lie": {"on or beside the defect": 6}, "sites_where_it_is_the_lowest_of_the_charges_tried_somewhere_in_the_gap": 6, "sites_by_unpaired_electrons": {"0": 6}, "sites_with_a_new_bond_between_anions": {"C–O": 6}, "bonds_of_the_added_C": {"O": {"mean_number": 1.2, "mean_length_angstrom": 1.29}, "Zr": {"mean_number": 1.2, "mean_length_angstrom": 2.32}, "Si": {"mean_number": 0.7, "mean_length_angstrom": 1.91}}, "formation_energy_in_r2scan_ev": {"mean": 3.49, "standard_deviation": 0.45, "sites": 6}}, {"charge": "+1", "sites_by_where_its_carriers_lie": {"on or beside the defect": 6}, "sites_where_it_is_the_lowest_of_the_charges_tried_somewhere_in_the_gap": 5, "sites_by_unpaired_electrons": {"1": 6}, "sites_by_element_with_most_spin": {"C": 6}, "sites_with_a_new_bond_between_anions": {"C–O": 6}, "spin_on_the_added_C_where_the_state_has_unpaired_electrons": {"mean": 0.59, "standard_deviation": 0.07, "sites": 6}, "bonds_of_the_added_C": {"Zr": {"mean_number": 1.7, "mean_length_angstrom": 2.26}, "O": {"mean_number": 1.0, "mean_length_angstrom": 1.35}, "Si": {"mean_number": 0.7, "mean_length_angstrom": 1.83}}, "formation_energy_in_r2scan_ev": {"mean": 5.64, "standard_deviation": 0.36, "sites": 6}}, {"charge": "0", "sites_by_where_its_carriers_lie": {"on or beside the defect": 6}, "sites_where_it_is_the_lowest_of_the_charges_tried_somewhere_in_the_gap": 5, "sites_by_unpaired_electrons": {"0": 5, "2": 1}, "sites_by_element_with_most_spin": {"C": 1}, "sites_with_a_new_bond_between_anions": {"C–O": 5}, "spin_on_the_added_C_where_the_state_has_unpaired_electrons": {"mean": 1.65, "sites": 1}, "bonds_of_the_added_C": {"Zr": {"mean_number": 2.2, "mean_length_angstrom": 2.2}, "O": {"mean_number": 0.8, "mean_length_angstrom": 1.46}, "Si": {"mean_number": 0.7, "mean_length_angstrom": 1.79}}, "formation_energy_in_r2scan_ev": {"mean": 8.13, "standard_deviation": 0.25, "sites": 6}}, {"charge": "−1", "sites_by_where_its_carriers_lie": {"on or beside the defect": 6}, "sites_where_it_is_the_lowest_of_the_charges_tried_somewhere_in_the_gap": 2, "sites_by_unpaired_electrons": {"1": 6}, "sites_by_element_with_most_spin": {"C": 6}, "spin_on_the_added_C_where_the_state_has_unpaired_electrons": {"mean": 0.75, "standard_deviation": 0.03, "sites": 6}, "bonds_of_the_added_C": {"Zr": {"mean_number": 2.2, "mean_length_angstrom": 2.16}, "Si": {"mean_number": 0.7, "mean_length_angstrom": 1.76}}, "formation_energy_in_r2scan_ev": {"mean": 11.05, "standard_deviation": 0.4, "sites": 6}}, {"charge": "−2", "sites_where_it_is_the_lowest_of_the_charges_tried_somewhere_in_the_gap": 6, "sites_by_unpaired_electrons": {"0": 6}, "bonds_of_the_added_C": {"Zr": {"mean_number": 2.3, "mean_length_angstrom": 2.1}, "Si": {"mean_number": 0.7, "mean_length_angstrom": 1.72}}, "formation_energy_in_r2scan_ev": {"mean": 14.11, "standard_deviation": 0.88, "sites": 6}}], "film": {"cells": 6, "atoms_in_a_cell": {"O": 72, "Si": 18, "Zr": 18}, "atoms_of_all_its_cells_by_number_of_bonds_in_r2scan": {"O": {"2": 202, "3": 216, "4": 14}, "Si": {"4": 105, "5": 3}, "Zr": {"5": 14, "6": 57, "7": 35, "8": 2}}, "density_in_r2scan_rvv10_g_per_cm3": 3.78, "static_dielectric_constant_in_r2scan": 10.42, "electronic_dielectric_constant_in_r2scan": 3.32, "gap_in_hse06_ev": 5.57, "gap_in_r2scan_ev": 4.33, "cells_found_to_trap_one_hole_stably_with_nothing_added_in_hse06": "6 of 6", "level_of_that_hole_above_valence_edge_in_hse06_ev": {"mean": 0.85, "standard_deviation": 0.1, "sites": 6}, "cells_found_to_trap_one_electron_stably_with_nothing_added_in_hse06": "6 of 6", "level_of_that_electron_above_valence_edge_in_hse06_ev": {"mean": 5.01, "standard_deviation": 0.16, "sites": 6}}, "run_times": ["a batch of r²SCAN relaxations in our DFT code, 188 runs (108 atoms): 12 to 663 s each on 16 vCPUs (AMD EPYC, Intel Xeon).", "a batch of HSE06 relaxations in our DFT code, 46 runs (2 to 108 atoms): 22 to 430 s each on 16 vCPUs (AMD EPYC, Intel Xeon).", "a batch of HSE06 single points in our DFT code, 6 runs (108 atoms): 341 to 658 s each on 16 vCPUs (AMD EPYC)."]}